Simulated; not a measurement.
{"molecule": "YCp2Br", "what": "How bromobis(cyclopentadienyl)yttrium ionises, takes up an electron and breaks into ions, in the gas", "formula": "C10H10BrY", "ligands": {"Cp": "cyclopentadienyl"}, "about": "Each species is calculated as one molecule in vacuum, in its lowest form found. Molecules are chosen to fill series, and some have never been made.", "series": ["The ions of MCp2Br, in the gas", "The ions of YCp2X, in the gas", "The ions of YCp₃₋ₙBrₙ, in the gas", "Ions by the loss of Cp from MCp2Br, in the gas", "Ions by the loss of Cp from YCp2X, in the gas", "Ions by the loss of Br from MCp2Br, in the gas", "Ions by the loss of X from YCp2X, in the gas"], "method": {"program": "PySCF 2.15.1, with density fitting. Our own code converges most of its orbitals, by direct minimisation, moves the atoms, and does some of its sums in a faster order.", "structures": "Relaxed in ωB97X-D3(BJ) and def2-TZVP (def2-SVP on C and H past 12 atoms), with core potentials beyond Kr, and with diffuse s and p functions for an anion. Differences of its forces gave the harmonic vibrations. Hirshfeld's charges and spins rest on spherical, spin-restricted Hartree–Fock atoms in their ground configurations, with fractional fillings.", "search": "A neutral's shapes, conformers and spins were searched with the learned potential OrbMol-v2, and then with DFT. Each ion was relaxed in its likely spins, first in def2-SVP, from the neutral's structure, from forms that the potential proposed and, with up to 8 atoms, from stretched and bent ones. It's the lowest form that any start reached, even if its bonds changed. Other isomers weren't searched for, and may lie lower.", "energies": "Differences of single points on those structures, with all electrons and scalar relativity (X2C), in x2c-TZVPPall with diffuse s, p and d functions (on H, x2c-TZVPall with a diffuse s). Each electronic state is the lowest found in ωB97X-D3(BJ), and the other methods start from it. Open shells are unrestricted, and so is a singlet where that was found to lower it. The main method is ωB97M-V, whose VV10 term is added after convergence, and B2GP-PLYP is a double hybrid. Each species has the spin that is lowest in ωB97M-V, unless all three other functionals put another lower. PBE0, and r²SCAN more so, tend to spread a hole or an extra electron too widely, which makes such ions too stable. An anion counts only if it holds its electron, in ωB97M-V and at its own structure, since the energy of one that doesn't depends on the basis.", "shared_terms": "Every method's value includes the same spin–orbit shift, from two-component X2C with Boettger's screening, in a split-valence basis, with 30% exact and 70% non-collinear Slater exchange, whose spin part is scaled where a transition metal's spin would otherwise change. In tests that scaling itself lowered a state by up to 0.14 eV (2% of an ionisation energy), and which states had it isn't recorded. The shift can also miss much of a degenerate level's lowering, which matters most in small radicals of heavy metals. Adiabatic values and thresholds are for 0 K, with the same unscaled zero-point energies. Vertical ones have none. An affinity is positive where the anion lies below the neutral.", "neutrals_whose_search_was_refined_in_PBE0-D3(BJ)_in_dft": ["YCp2Br", "Cp", "YCp2"]}, "checks_against_measurements": ["On 24 measured vertical ionisation energies of transition metals' compounds (d⁰ and d¹⁰ halides and oxides, metallocenes and two carbonyls), ωB97M-V is off by a mean of 0.22 eV (2.3%), which passes the limit of 5% that was set beforehand, as do its trends. It had no case like this one, so this counts as unchecked.", "On 23 measured adiabatic ionisation energies of transition metals' compounds (small oxides, carbonyls, Cp compounds and three monofluorides), ωB97M-V is off by a mean of 0.22 eV (2.9%), which passes the limit of 5% that was set beforehand, as do its trends. It had no case like this one, so this counts as unchecked.", "On 36 measured adiabatic electron affinities of transition metals' compounds (mostly oxides and carbonyls, with only two halides), ωB97M-V is off by a mean of 0.20 eV (9.8%), which passes the limit of 12% that was set beforehand, as do its trends. It had no case like this one, so this counts as unchecked.", "On 14 measured vertical detachment energies (two thirds of them of metal halides' closed-shell anions), ωB97M-V is off by a mean of 0.13 eV (2.7%), but that is too few to judge. It gave no value for 1 more. Its mean signed error is -2.0%, and its largest is 0.22 eV. Its differences between related molecules are 17% off, and 5 of the 5 that are clearly not zero have the right sign. The other methods' mean errors are PBE0-D3(BJ) 11.1% on 14, r²SCAN-D4 15.0% on 14, B2GP-PLYP-D3(BJ) 5.4% on 14, CCSD(T) 1.2% on 14.", "On 16 measured thresholds of dissociative ionisation (of halomethanes, three hydrides and three carbonyls), ωB97M-V is off by a mean of 0.25 eV (2.1%), which passes the limit of 3% that was set beforehand, as do its trends. It had no case like this one, so this counts as unchecked.", "Vertical affinities and the other thresholds have no check of their own."], "check_of_the_search": "120 of these molecules, of up to 25 atoms, were drawn at random and calculated again from other starts, with twice the search. Of 63 main-group ones, 59 kept their ionisation energies and adiabatic affinity within 0.05 eV (about 0.5% of an ionisation energy), and in 1 a value changed by over 0.2 eV or only one search found the ion. Of 57 with a transition metal, 54 kept their ionisation energies and adiabatic affinity within 0.05 eV (about 0.5% of an ionisation energy), and in none a value changed by over 0.2 eV or only one search found the ion.", "check_in_a_second_code": "Psi4 1.11 repeated ωB97M-V's single points for 56 small molecules drawn at random, from its own first guess and with no search for the electronic state. Of 99 adiabatic ionisation energies and affinities, 88 agree within 0.02 eV (about 0.2% of an ionisation energy, or 1% of an affinity), and 9 differ by over 0.1 eV. In 8 of those Psi4's total energies are the higher, as they would be if it stopped in a higher state. The median difference is 0.3 meV. ", "doubts": ["Some of these results are doubtful; see the notes after them."], "ionisation": {"vertical_ionisation_energy": {"eV": {"ωB97M-V": 8.5, "PBE0-D3(BJ)": 8.08, "r²SCAN-D4": 7.89, "B2GP-PLYP-D3(BJ)": 8.26}, "agreement": "They agree on its sign, and span 0.61 eV (7% of ωB97M-V's).", "of_which_eV": {"spin–orbit": -0.01}}, "adiabatic_ionisation_energy": {"eV": {"ωB97M-V": 8.18, "PBE0-D3(BJ)": 7.96, "r²SCAN-D4": 7.82, "B2GP-PLYP-D3(BJ)": 8.16}, "agreement": "They agree on its sign, and span 0.36 eV (4% of ωB97M-V's).", "of_which_eV": {"zero-point": -0.03, "spin–orbit": -0.01}}, "the_ion's_relaxation_from_the_neutral's_structure_in_ωB97M-V_eV": -0.29, "the_orbital_that_is_emptied_in_ωB97M-V": {"percent_on": {"C 2p": 73, "Br 4p": 23}, "rms_radius_Å": 2.8, "without_that_electron_it_is_a": "doublet"}}, "attachment": {"vertical_electron_affinity": {"eV": {"ωB97M-V": 0.32, "PBE0-D3(BJ)": 0.45, "r²SCAN-D4": 0.54, "B2GP-PLYP-D3(BJ)": 0.39}, "agreement": "They agree on its sign, and span 0.22 eV (69% of ωB97M-V's).", "of_which_eV": {"spin–orbit": 0.0}}, "adiabatic_electron_affinity": {"eV": {"ωB97M-V": 0.49, "PBE0-D3(BJ)": 0.6, "r²SCAN-D4": 0.71, "B2GP-PLYP-D3(BJ)": 0.55}, "agreement": "They agree on its sign, and span 0.22 eV (45% of ωB97M-V's).", "of_which_eV": {"zero-point": 0.06, "spin–orbit": 0.0}}, "anion's_vertical_detachment_energy": {"eV": {"ωB97M-V": 0.5, "PBE0-D3(BJ)": 0.62, "r²SCAN-D4": 0.71, "B2GP-PLYP-D3(BJ)": 0.56}, "agreement": "They agree on its sign, and span 0.21 eV (42% of ωB97M-V's).", "of_which_eV": {"spin–orbit": 0.0}}, "the_ion's_relaxation_from_the_neutral's_structure_in_ωB97M-V_eV": -0.12, "the_extra_electron's_orbital_in_the_relaxed_anion_in_ωB97M-V": {"percent_on": {"Y 4d": 52, "Y 5s": 22, "C 2p": 13, "beyond the free atoms' filled and partly filled shells": 13}, "rms_radius_Å": 2.3, "without_that_electron_it_is_a": "singlet"}}, "breaking": {"a_threshold_is": "The least energy that an electron has to bring, for two parts at rest in their lowest forms. An ion can appear later than that, since no barrier or rate of breaking is calculated, and attachment happens only at the molecule's resonances, which aren't calculated either. A negative threshold means that the step gives out energy. To break a bond into neutrals or an ion pair, an electron usually has to excite the molecule first, which can take several eV more than the energy given. Only the breaks that are listed were calculated, and another, such as one within a ligand or the loss of H2 or HX, may need less.", "breaks": [{"parts": [{"species": "YCpBr", "name": "bromo(cyclopentadienyl)yttrium", "spins": {"YCpBr": "doublet", "YCpBr⁺": "singlet", "YCpBr⁻": "singlet"}, "in_ωB97M-V_eV": {"adiabatic ionisation energy": 5.56, "adiabatic electron affinity": 0.85}}, {"species": "Cp", "name": "cyclopentadienyl radical", "spins": {"Cp": "doublet", "Cp⁺": "triplet", "Cp⁻": "singlet"}, "in_ωB97M-V_eV": {"adiabatic ionisation energy": 8.32, "adiabatic electron affinity": 1.78}}], "thresholds": [{"bond dissociation energy at 0 K": "YCp2Br → YCpBr + Cp", "eV": {"ωB97M-V": 4.6, "PBE0-D3(BJ)": 4.46, "r²SCAN-D4": 4.4, "B2GP-PLYP-D3(BJ)": 4.68}, "agreement": "They agree on its sign, and span 0.28 eV (6% of ωB97M-V's).", "of_which_eV": {"zero-point": -0.18, "spin–orbit": 0.0}}, {"dissociative ionisation": "e⁻ + YCp2Br → YCpBr⁺ + Cp + 2 e⁻", "eV": {"ωB97M-V": 10.17, "PBE0-D3(BJ)": 10.02, "r²SCAN-D4": 9.96, "B2GP-PLYP-D3(BJ)": 10.3}, "agreement": "They agree on its sign, and span 0.34 eV (3% of ωB97M-V's).", "of_which_eV": {"zero-point": -0.16, "spin–orbit": 0.0}, "dissociation_energy_of_YCp2Br⁺_into_these_in_ωB97M-V_eV": 1.99}, {"dissociative ionisation": "e⁻ + YCp2Br → YCpBr + Cp⁺ + 2 e⁻", "eV": {"ωB97M-V": 12.92, "PBE0-D3(BJ)": 12.71, "r²SCAN-D4": 12.6, "B2GP-PLYP-D3(BJ)": 12.87}, "agreement": "They agree on its sign, and span 0.32 eV (2% of ωB97M-V's).", "of_which_eV": {"zero-point": -0.1, "spin–orbit": 0.0}, "dissociation_energy_of_YCp2Br⁺_into_these_in_ωB97M-V_eV": 4.75}, {"dissociative attachment": "e⁻ + YCp2Br → YCpBr⁻ + Cp", "eV": {"ωB97M-V": 3.76, "PBE0-D3(BJ)": 3.63, "r²SCAN-D4": 3.49, "B2GP-PLYP-D3(BJ)": 3.84}, "agreement": "They agree on its sign, and span 0.35 eV (9% of ωB97M-V's).", "of_which_eV": {"zero-point": -0.19, "spin–orbit": -0.01}, "dissociation_energy_of_YCp2Br⁻_into_these_in_ωB97M-V_eV": 4.25}, {"dissociative attachment": "e⁻ + YCp2Br → YCpBr + Cp⁻", "eV": {"ωB97M-V": 2.82, "PBE0-D3(BJ)": 2.73, "r²SCAN-D4": 2.71, "B2GP-PLYP-D3(BJ)": 2.85}, "agreement": "They agree on its sign, and span 0.14 eV (5% of ωB97M-V's).", "of_which_eV": {"zero-point": -0.18, "spin–orbit": 0.0}, "dissociation_energy_of_YCp2Br⁻_into_these_in_ωB97M-V_eV": 3.32}, {"ion pair": "e⁻ + YCp2Br → YCpBr⁺ + Cp⁻ + e⁻", "eV": {"ωB97M-V": 8.38, "PBE0-D3(BJ)": 8.29, "r²SCAN-D4": 8.27, "B2GP-PLYP-D3(BJ)": 8.46}, "agreement": "They agree on its sign, and span 0.19 eV (2% of ωB97M-V's).", "of_which_eV": {"zero-point": -0.16, "spin–orbit": 0.0}}]}, {"parts": [{"species": "YCp2", "name": "bis(cyclopentadienyl)yttrium", "spins": {"YCp2": "doublet", "YCp2⁺": "singlet", "YCp2⁻": "singlet"}, "in_ωB97M-V_eV": {"adiabatic ionisation energy": 4.67, "adiabatic electron affinity": 0.31}}, {"species": "Br", "name": "bromine atom", "spins": {"Br": "doublet", "Br⁺": "triplet", "Br⁻": "singlet"}, "in_ωB97M-V_eV": {"adiabatic ionisation energy": 11.71, "adiabatic electron affinity": 3.23}}], "thresholds": [{"bond dissociation energy at 0 K": "YCp2Br → YCp2 + Br", "eV": {"ωB97M-V": 4.92, "PBE0-D3(BJ)": 4.87, "r²SCAN-D4": 4.91, "B2GP-PLYP-D3(BJ)": 5.0}, "agreement": "They agree on its sign, and span 0.13 eV (3% of ωB97M-V's).", "of_which_eV": {"zero-point": -0.04, "spin–orbit": -0.15}}, {"dissociative ionisation": "e⁻ + YCp2Br → YCp2⁺ + Br + 2 e⁻", "eV": {"ωB97M-V": 9.59, "PBE0-D3(BJ)": 9.59, "r²SCAN-D4": 9.7, "B2GP-PLYP-D3(BJ)": 9.72}, "agreement": "They agree on its sign, and span 0.13 eV (1% of ωB97M-V's).", "of_which_eV": {"zero-point": -0.01, "spin–orbit": -0.15}, "dissociation_energy_of_YCp2Br⁺_into_these_in_ωB97M-V_eV": 1.42}, {"dissociative ionisation": "e⁻ + YCp2Br → YCp2 + Br⁺ + 2 e⁻", "eV": {"ωB97M-V": 16.63, "PBE0-D3(BJ)": 16.62, "r²SCAN-D4": 16.73, "B2GP-PLYP-D3(BJ)": 16.67}, "agreement": "They agree on its sign, and span 0.11 eV (1% of ωB97M-V's).", "of_which_eV": {"zero-point": -0.04, "spin–orbit": -0.2}, "dissociation_energy_of_YCp2Br⁺_into_these_in_ωB97M-V_eV": 8.45}, {"dissociative attachment": "e⁻ + YCp2Br → YCp2⁻ + Br", "eV": {"ωB97M-V": 4.61, "PBE0-D3(BJ)": 4.49, "r²SCAN-D4": 4.44, "B2GP-PLYP-D3(BJ)": 4.68}, "agreement": "They agree on its sign, and span 0.24 eV (5% of ωB97M-V's).", "of_which_eV": {"zero-point": -0.09, "spin–orbit": -0.16}, "dissociation_energy_of_YCp2Br⁻_into_these_in_ωB97M-V_eV": 5.1}, {"dissociative attachment": "e⁻ + YCp2Br → YCp2 + Br⁻", "eV": {"ωB97M-V": 1.69, "PBE0-D3(BJ)": 1.61, "r²SCAN-D4": 1.59, "B2GP-PLYP-D3(BJ)": 1.76}, "agreement": "They agree on its sign, and span 0.17 eV (10% of ωB97M-V's).", "of_which_eV": {"zero-point": -0.04, "spin–orbit": 0.0}, "dissociation_energy_of_YCp2Br⁻_into_these_in_ωB97M-V_eV": 2.18}, {"ion pair": "e⁻ + YCp2Br → YCp2⁺ + Br⁻ + e⁻", "eV": {"ωB97M-V": 6.36, "PBE0-D3(BJ)": 6.33, "r²SCAN-D4": 6.37, "B2GP-PLYP-D3(BJ)": 6.48}, "agreement": "They agree on its sign, and span 0.15 eV (2% of ωB97M-V's).", "of_which_eV": {"zero-point": -0.01, "spin–orbit": 0.0}}]}], "notes": ["In ωB97M-V the lowest dissociative ionisation here is e⁻ + YCp2Br → YCp2⁺ + Br + 2 e⁻, at 9.59 eV. It's the lowest in the other methods too.", "In ωB97M-V the lowest dissociative attachment here is e⁻ + YCp2Br → YCp2 + Br⁻, at 1.69 eV. It's the lowest in the other methods too."]}, "structures": [{"species": "YCp2Br", "spin": "singlet", "in_ωB97X-D3(BJ)": {"parts": [{"part": "Y", "count": 1, "Hirshfeld_charge_e": 0.57}, {"part": "Cp", "count": 2, "distances_Å": {"Y–C": [2.591, 2.595, 2.597, 2.602, 2.603]}, "Hirshfeld_charge_e": -0.11}, {"part": "Br", "count": 1, "distances_Å": {"Y–Br": 2.644}, "Hirshfeld_charge_e": -0.35}], "angles_degrees": {"Br–Y–Cp": [113, 114], "Cp–Y–Cp": [133]}, "zero_point_energy_eV": 4.626, "atoms_Å": "Y 0.000 0.000 0.000; C -0.209 -0.814 2.457; C -1.043 -1.670 1.701; C -0.215 -2.445 0.844; C 1.133 -2.076 1.086; C 1.138 -1.059 2.073; H -0.549 -0.087 3.197; H -2.132 -1.707 1.754; H -0.553 -3.216 0.149; H 2.011 -2.499 0.596; H 2.024 -0.576 2.490; C 1.820 1.493 -1.098; C 2.328 0.168 -1.138; C 1.514 -0.585 -2.021; C 0.507 0.280 -2.532; C 0.701 1.564 -1.967; H 2.234 2.322 -0.519; H 3.196 -0.203 -0.592; H 1.650 -1.636 -2.279; H -0.274 0.009 -3.245; H 0.081 2.442 -2.147; Br -2.191 1.468 0.190"}}, {"species": "YCp2Br⁺", "spin": "doublet", "⟨S²⟩_in_ωB97M-V": 0.76, "starts_relaxed": {"by the learned potential": 26, "by DFT": 3}, "in_ωB97X-D3(BJ)": {"parts": [{"part": "Y", "count": 1, "Hirshfeld_charge_e": 0.64, "Hirshfeld_spin": 0.02}, {"part": "Cp", "count": 1, "distances_Å": {"Y–C": [2.541, 2.541, 2.57, 2.57, 2.597]}, "Hirshfeld_charge_e": 0.08, "Hirshfeld_spin": 0.07}, {"part": "Cp", "count": 1, "distances_Å": {"Y–C": [2.685, 2.689, 2.695, 2.696, 2.726]}, "Hirshfeld_charge_e": 0.47, "Hirshfeld_spin": 0.77}, {"part": "Br", "count": 1, "distances_Å": {"Y–Br": 2.584}, "Hirshfeld_charge_e": -0.18, "Hirshfeld_spin": 0.14}], "angles_degrees": {"Br–Y–Cp": [100, 134], "Cp–Y–Cp": [126]}, "zero_point_energy_eV": 4.593, "atoms_Å": "Y 0.000 0.000 0.000; C -0.058 -0.946 2.357; C -0.900 -1.782 1.572; C -0.082 -2.486 0.649; C 1.265 -2.095 0.870; C 1.279 -1.135 1.919; H -0.384 -0.295 3.170; H -1.982 -1.881 1.681; H -0.424 -3.238 -0.065; H 2.142 -2.508 0.368; H 2.166 -0.669 2.351; C 1.870 1.497 -1.215; C 2.404 0.216 -1.199; C 1.589 -0.633 -2.083; C 0.578 0.147 -2.622; C 0.767 1.498 -2.145; H 2.258 2.374 -0.695; H 3.299 -0.109 -0.666; H 1.790 -1.682 -2.306; H -0.175 -0.165 -3.348; H 0.225 2.379 -2.492; Br -1.742 1.898 -0.199"}}, {"species": "YCp2Br⁻", "spin": "doublet", "⟨S²⟩_in_ωB97M-V": 0.75, "starts_relaxed": {"by the learned potential": 26, "by DFT": 3}, "in_ωB97X-D3(BJ)": {"parts": [{"part": "Y", "count": 1, "Hirshfeld_charge_e": 0.29, "Hirshfeld_spin": 0.67}, {"part": "Cp", "count": 2, "distances_Å": {"Y–C": [2.62, 2.624, 2.639, 2.653, 2.654]}, "Hirshfeld_charge_e": -0.44, "Hirshfeld_spin": 0.16}, {"part": "Br", "count": 1, "distances_Å": {"Y–Br": 2.731}, "Hirshfeld_charge_e": -0.42, "Hirshfeld_spin": 0.02}], "angles_degrees": {"Br–Y–Cp": [111, 112], "Cp–Y–Cp": [132]}, "zero_point_energy_eV": 4.565, "atoms_Å": "Y 0.000 0.000 0.000; C 1.921 0.010 1.831; C 2.569 -0.269 0.607; C 2.124 -1.534 0.147; C 1.207 -2.045 1.108; C 1.075 -1.088 2.151; H 2.016 0.933 2.405; H 3.244 0.405 0.077; H 2.444 -2.034 -0.768; H 0.692 -3.005 1.052; H 0.466 -1.190 3.048; C -0.822 -1.554 -1.960; C -1.565 -1.946 -0.814; C -2.440 -0.880 -0.464; C -2.234 0.165 -1.406; C -1.245 -0.252 -2.326; H -0.064 -2.151 -2.471; H -1.480 -2.899 -0.291; H -3.161 -0.879 0.352; H -2.718 1.144 -1.395; H -0.838 0.350 -3.140; Br 0.522 2.614 -0.596"}}], "notes_on_the_results": {"doubts": ["In ωB97M-V, YCp2⁻ is a mixture of spins (⟨S²⟩ is 0.22, against 0.00 for a pure singlet), and no energy is corrected for that."]}, "run_times": ["ωB97X-D3(BJ) relaxations of a neutral species, with its vibrations, and its single points in four functionals and with spin–orbit coupling, and its ions at that structure, its Hartree–Fock orbitals and its dipole in small fields, in PySCF, 2 runs (21 to 22 atoms): 1,519 to 1,751 s each on 16 vCPUs (AMD EPYC).", "search over the ions' shapes, conformers and spins, with the learned potential OrbMol-v2, 4 runs (10 to 22 atoms): 28 to 200 s each on 4 vCPUs (AMD EPYC).", "ωB97X-D3(BJ) relaxations of a cation, with its vibrations, and its single points in four functionals and with spin–orbit coupling, in PySCF, 2 runs (21 to 22 atoms): 705 to 1,923 s each on 16 vCPUs (AMD EPYC).", "ωB97X-D3(BJ) relaxations of an anion, with its vibrations, and its single points in four functionals and with spin–orbit coupling, in PySCF, 2 runs (21 to 22 atoms): 2,711 to 2,953 s each on 16 vCPUs (Intel Xeon).", "search over shapes, conformers and spins, with the learned potential OrbMol-v2 (12 atoms): 26 s on 4 vCPUs (AMD EPYC).", "ωB97X-D3(BJ) relaxations of a neutral species, with its vibrations, and its single points in four functionals and with spin–orbit coupling, and its ions at that structure, its Hartree–Fock orbitals and its dipole in small fields, in PySCF (12 atoms): 2,540 s on 8 vCPUs (AMD EPYC).", "ωB97X-D3(BJ) relaxations of a cation, with its vibrations, and its single points in four functionals and with spin–orbit coupling, in PySCF (12 atoms): 1,174 s on 8 vCPUs (AMD EPYC).", "ωB97X-D3(BJ) relaxations of an anion, with its vibrations, and its single points in four functionals and with spin–orbit coupling, in PySCF (12 atoms): 3,795 s on 8 vCPUs (AMD EPYC).", "ωB97X-D3(BJ) relaxations of a neutral species, with its vibrations, and its single points in four functionals and with spin–orbit coupling, and its ions at that structure, its Hartree–Fock orbitals and its dipole in small fields, in PySCF, 2 runs (1 to 10 atoms): 18 to 519 s each on 4 vCPUs (AMD EPYC).", "ωB97X-D3(BJ) relaxations of a cation, with its vibrations, and its single points in four functionals and with spin–orbit coupling, in PySCF, 2 runs (1 to 10 atoms): 17 to 537 s each on 4 vCPUs (AMD EPYC).", "ωB97X-D3(BJ) relaxations of an anion, with its vibrations, and its single points in four functionals and with spin–orbit coupling, in PySCF, 2 runs (1 to 10 atoms): 22 to 441 s each on 4 vCPUs (AMD EPYC)."]}